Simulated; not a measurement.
{"formula": "ZrAsS", "space_group": "Immm", "property": "plasma frequency and Fermi velocity", "method": {"name": "r²SCAN", "program": "The DFT code and BoltzTraP2 26.3.1", "known_error": "In our tests on 28 metals, its plasma frequencies missed the measured ones by 13% in the median and were mostly too high, most of all in the magnets Fe and FeSn, at 1.7 and 2.6 times the measured."}, "notes": ["BoltzTraP2 interpolated the bands from 6581 irreducible k-points. The sums over the Fermi surface are at 300 K, without spin–orbit coupling. The plasma frequency is Drude's, unscreened. All electrons are taken to have one mean free path λ, which isn't calculated. Correlations that make electrons heavier are left out."], "structure": {"cell": {"a": 3.646, "b": 5.111, "c": 12.468}, "sites": [["Zr", "4i", 0, 0, 0.3612], ["As", "4g", 0, 0.2367, 0], ["S", "4j", 0.5, 0, 0.2124]], "relaxed_in": "r²SCAN", "starting_structure": "a calculated one, made by putting other elements into a structure from the Materials Project or the Crystallography Open Database and relaxing it with the learned potential PET-OMat"}, "values": {"plasma_frequency_eV": 1.75, "rms_fermi_velocity_1e5_m_per_s": 3.33, "resistivity_times_mean_free_path_1e-16_ohm_m2": 61.3, "lowest_plasma_frequency_eV": 0.89, "highest_plasma_frequency_eV": 2.72, "resistivity_times_mean_free_path_along_best_axis_1e-16_ohm_m2": 27.0, "resistivity_times_mean_free_path_along_worst_axis_1e-16_ohm_m2": 181}, "ground_state": {"method": "r²SCAN", "program": "dft", "energy_above_hull_meV_per_atom": 0, "magnetic_order": "none"}, "notes_on_the_results": {"notes": ["The plasma frequency is 2.72 eV along a, 0.96 along b and 0.89 along c, with a root mean square of 1.75. On their own k-mesh, these sums have 0.20 states per eV and atom at the Fermi level.", "The resistivity times λ is 27.0 × 10⁻¹⁶ Ω m² along a, 158 along b and 181 along c, with a harmonic mean of 61.3."]}, "run_times": {"this_property": ["r²SCAN single point with band energies (6 atoms, 384 k-points, bands at 149 k-points): 19 s on 4 vCPUs (AMD EPYC).", "r²SCAN single point with band energies, 10 runs (6 atoms, 384 k-points): from 5 s (bands at 306 k-points) to 28 s (bands at 2,194 k-points) on 16 vCPUs (AMD EPYC), summing to 2.4 min.", "BoltzTraP2, band interpolation and Boltzmann transport, 4 runs (6 atoms, 5 bands): from 4 s (306 irreducible k-points) to 33 s (2,155 irreducible k-points) on 4 vCPUs (AMD EPYC), summing to 49 s.", "BoltzTraP2, band interpolation and Boltzmann transport (6 atoms, 5 bands, 6,581 irreducible k-points): 2.3 min on 32 vCPUs (AMD EPYC).", "Together these used 2.0 vCPU-hours."]}}